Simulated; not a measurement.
{"formula": "CdGeAsP", "space_group": "Cc", "property": "point defect", "of": {"defect": "Al on Ge's site"}, "method": {"name": "HSE06 supercell at one k-point, with the atoms held where r²SCAN left them after a search in PBEsol, and corrected for its size", "program": "VASP 6.6.1, with our DFT code for the band gap and the permittivities, and pydefect 0.10.1 for the correction", "known_error": "Only two deep acceptors' levels were checked, which were 0.06 and 0.13 eV deeper than measured."}, "notes": ["Charges from +1 to −1 were calculated, in a supercell of 48 atoms whose images lie 10.8 Å apart. There, at one mean-value k-point, away from Γ, VASP relaxed eight defect structures with PBEsol, and then, with r²SCAN, the best at each charge that the defect held. A relaxation stops, often at its first step in the second functional, once it is predicted to gain under 4 meV more in the first or 8 meV in the second, and that gain is counted. One that runs out of steps may have up to 50 meV left. The size correction (after Kumagai and Oba) uses a static permittivity of 14.8 to 14.9 by axis.", "Only the nearest neighbours are listed, so longer bonds may be left out.", "A shallow level's depth isn't the hybrid's own, since the model takes its mass and permittivity from the study in r²SCAN."], "caution": "Some of these results are doubtful; see the notes after them.", "values": {"host_band_gap_eV": 1.03, "stable_charges": [0, -1], "transition_levels": [{"charges": "0/-1", "above_valence_band_eV": 0.01, "below_conduction_band_eV": 1.01, "kind": "shallow acceptor"}]}, "structure": {"cell": {"a": 8.302, "b": 8.304, "c": 6.871, "beta": 126.49}, "sites": [["Cd", "4a", 0, 0.1343, 0], ["Ge", "4a", 0.0128, 0.3795, 0.5005], ["As", "4a", 0.1481, 0.1378, 0.7493], ["P", "4a", 0.1182, 0.3931, 0.2513]], "relaxed_in": "r²SCAN", "starting_structure": "a calculated one from the Open Quantum Materials Database"}, "ground_state": {"method": "r²SCAN", "program": "our DFT code", "energy_above_hull_meV_per_atom": 3, "magnetic_order": "none"}, "notes_on_the_results": {"notes": ["VASP then ran HSE06 on two of the defect's structures and on the perfect cell, with the atoms held. Those are the states that were stable in r²SCAN or might become so, and the hybrid hasn't tested any other charge. The valence-band top is the perfect cell's highest level, moved by r²SCAN's step from its k-point to the true top, and the gap of 1.0 eV is HSE06's by our DFT code.", "As the Fermi level rises through the gap, the defect's charge goes from 0 to −1. (0/−1) is shallow: no deeper state of its hole was found, and a hydrogen-like model with a calculated band mass of 0.25 free-electron masses binds it by roughly 0.015 eV. No positive state was found to be stable in the gap.", "Counting from the valence-band top, the study from r²SCAN's energies, in the same gap, has (0/−1) shallow, about 0.015 eV from the valence-band top by a hydrogen-like model.", "At a charge of −1, it has 2 P at 2.34 Å and 2 As at 2.44 Å, where Ge had 2 P at 2.35 Å and 2 As at 2.44 Å.", "In HSE06 some of the charge is in a band at a charge of 0, so that state is left out.", "These further numbers aren't settled. A state at a charge of 0 isn't counted, since some of the charge is in a band. If it is counted, then by HSE06's own states, at 0 and −1, (0/−1) lies 0.17 eV inside the valence band. The energy of so spread a hole depends on the cell. At its one k-point, the perfect crystal's highest filled level lies 0.46 eV below the valence-band top, and the hole gains up to 0.11 eV by exchange with itself.", "The remaining notes are on the crystal's structure and ground state.", "At its size, the gap in r²SCAN is typically 20 to 40% too narrow, by our tests, and can be under half the real one."]}, "run_times": {"this_property": ["Our DFT code, r²SCAN single point (8 atoms, 60 k-points): 8 s on 4 vCPUs (AMD EPYC).", "Our DFT code, HSE06 single point with band energies (8 atoms, 75 k-points, bands at 3 k-points): 78 s on 16 vCPUs (AMD EPYC).", "Our DFT code, r²SCAN single point with band energies (8 atoms, 5×5×5 k-mesh, bands at 4 k-points): 14 s on 4 vCPUs (AMD EPYC).", "Our DFT code, r²SCAN DFPT Γ-point phonons, permittivity and Born charges with their ground state (8 atoms, 200 k-points, further k-points of its own for the field's response): 4.7 min on 16 vCPUs (AMD EPYC).", "pydefect, finite-size charge corrections, 8 runs: 2 to 3 s each on 4 vCPUs, summing to 17 s.", "Its runs, timed or not, include those on the perfect crystal, and the semilocal search for the defect's structures."]}}